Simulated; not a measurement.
{"formula": "Cs2LiScCl6", "space_group": "R-3m", "property": "lattice thermal conductivity", "of": {"temperature_K": 300}, "method": {"name": "the phonons' Boltzmann equation with three-phonon, four-phonon and isotope scattering, and wave-like tunnelling between branches, on forces from r²SCAN+rVV10", "program": "The DFT code, phono3py 4.13 and FourPhonon 1.3, with our own scripts for the force constants", "known_error": "In our test of r²SCAN near 300 K on 7 crystals with such strongly damped phonons, it was typically a factor of 1.4 from the measured value, and mostly too low."}, "notes": ["The conductivity is a mean over directions, for the perfect lattice as it is at 0 K, whether or not that survives to this temperature.", "The force constants were fitted to the forces in 70 randomly displaced supercells, with Born charges found by perturbation theory with r²SCAN.", "The strongest bonds set the cubic forces' share, which says little of a loosely held atom.", "The carriers' medians are weighted by the heat that each mode carries, and that of the free path needn't be the product of the other two. These medians follow whichever modes still carry the heat, so more scattering can raise them.", "Branches are counted from the lowest at each wavevector.", "The phonons' mesh has 441 wavevectors, and a listed mode's share of the heat is that of all its equivalent wavevectors together. The modes nearest Γ also stand for the longer waves that the mesh misses, so their shares, and those of the lowest frequencies, depend on the mesh.", "Tunnelling between branches is in the conductivity, and is left out of the shares of the heat and of the medians.", "An element's sites are numbered in the order in which the structure lists them.", "Wavevectors q are in the reciprocal axes of the conventional cell.", "The remaining notes are on the crystal's structure and ground state.", "The gap of a halide in r²SCAN+rVV10 is typically 25 to 35% too narrow, by our tests."], "caution": "Some of these results are doubtful; see the notes after them.", "structure": {"cell": {"a": 7.224, "c": 35.647}, "sites": [["Cs", "6c", 0, 0, 0.1261], ["Cs", "6c", 0, 0, 0.2893], ["Li", "6c", 0, 0, 0.4109], ["Sc", "3a", 0, 0, 0], ["Sc", "3b", 0, 0, 0.5], ["Cl", "18h", 0.1588, 0.8412, 0.4583], ["Cl", "18h", 0.1627, 0.8373, 0.0401]], "relaxed_in": "r²SCAN+rVV10", "starting_structure": "a measured one from the Crystallography Open Database"}, "values": {"conductivity_W_per_m_K": 0.69, "conductivity_by_axis_W_per_m_K": {"a": 0.69, "b": 0.69, "c": 0.68}, "isotopically_pure_conductivity_W_per_m_K": 0.69, "conductivity_in_100_nm_grains_W_per_m_K": 0.61, "frequency_below_which_heat_is_carried_in_100_nm_grains_cm-1": {"50%": 33, "90%": 91}, "percent_of_heat_by_the_lowest_three_branches_in_100_nm_grains": 67, "lattice_thermal_diffusivity_mm2_per_s": 0.47, "isochoric_heat_capacity_MJ_per_m3_K": 1.46, "heat_carriers": {"median_free_path_nm": 10, "median_speed_km_per_s": 1.9, "median_lifetime_ps": 5.5, "percent_of_heat_capacity_that_carries_half_the_heat": 0.6}, "frequency_below_which_heat_is_carried_cm-1": {"50%": 29, "90%": 83}, "percent_of_heat_by_frequency_cm-1": {"0 to 20": 25, "20 to 40": 43, "40 to 60": 17, "60 to 80": 4, "80 to 100": 4, "100 to 120": 1, "120 to 140": 0, "140 to 160": 1, "160 to 180": 1, "over 180": 5}, "percent_of_heat_by_branch": {"1": 22, "2": 25, "3": 24, "4": 4, "5": 5, "6": 1, "7 to 60": 19}, "modes_that_carry_the_most_heat": [{"branch": 3, "at": "q = (1/7, 0, 0)", "equivalent_wavevectors": 6, "frequency_cm-1": 27, "speed_km_per_s": 3.3, "lifetime_ps": 9.6, "percent_of_heat": 5.2}, {"branch": 3, "at": "q = (1/7, 0, 1/3)", "equivalent_wavevectors": 6, "frequency_cm-1": 29, "speed_km_per_s": 3.2, "lifetime_ps": 8.8, "percent_of_heat": 3.9}, {"branch": 3, "at": "q = (0, 0, 1/3)", "equivalent_wavevectors": 2, "frequency_cm-1": 12, "speed_km_per_s": 3.8, "lifetime_ps": 46, "percent_of_heat": 3.6}, {"branch": 2, "at": "q = (1/7, 0, 0)", "equivalent_wavevectors": 6, "frequency_cm-1": 16, "speed_km_per_s": 2.0, "lifetime_ps": 17, "percent_of_heat": 3.3}, {"branch": 3, "at": "q = (0, 1/7, 1/3)", "equivalent_wavevectors": 6, "frequency_cm-1": 28, "speed_km_per_s": 3.2, "lifetime_ps": 7.4, "percent_of_heat": 3.3}, {"branch": 1, "at": "q = (1/7, 0, 0)", "equivalent_wavevectors": 6, "frequency_cm-1": 15, "speed_km_per_s": 1.9, "lifetime_ps": 15, "percent_of_heat": 2.7}, {"branch": 1, "at": "q = (0, 1/7, 1/3)", "equivalent_wavevectors": 6, "frequency_cm-1": 17, "speed_km_per_s": 2.0, "lifetime_ps": 16, "percent_of_heat": 2.6}, {"branch": 2, "at": "q = (0, 1/7, 1/3)", "equivalent_wavevectors": 6, "frequency_cm-1": 17, "speed_km_per_s": 2.1, "lifetime_ps": 14, "percent_of_heat": 2.6}], "heat_capacity_weighted_anharmonic_linewidth_percent_of_frequency": 7.4, "cubic_forces_at_classical_thermal_displacements_percent_of_harmonic": 23, "four_phonon_percent_of_heat_carrying_phonons_scattering": 14, "tunnelling_percent_of_conductivity": 32}, "ground_state": {"method": "r²SCAN+rVV10", "program": "dft", "energy_above_hull_meV_per_atom": 0, "magnetic_order": "none"}, "notes_on_the_results": {"notes": ["The conductivity would be 13% higher without four-phonon scattering, and unchanged in the relaxation-time approximation.", "Our own correction for the longest sound waves, which phono3py's mesh samples poorly, gives 8% of the conductivity.", "The grains' walls are taken to scatter every phonon. The conductivity in grains includes 0.22 W/(m K) of tunnelling, which was calculated again with the walls' scattering added to the modes' widths.", "Tunnelling isn't calculated again for the mean values without four-phonon scattering and with one isotope of each element, but is held at 0.22 W/(m K).", "By the fitted force constants, the lowest optical mode at Γ is 41 cm⁻¹, moving the atoms mostly perpendicular to c, with 63% of its kinetic energy on Cs (32% on Cs1 and 31% on Cs2) and 29% on Cl (15% on Cl2 and 14% on Cl1); and the lowest mode of the waves that double the cell, at q = (0, 0, 3/2), is 24 cm⁻¹, moving the atoms mostly perpendicular to c, with 53% of its kinetic energy on Cs (48% on Cs2) and 38% on Cl (35% on Cl2). Under 40 cm⁻¹ the fit can be off by tens of cm⁻¹, and can hide a weak instability. A mode can be low because its atoms are heavy, so these shares needn't show which atom is held most loosely.", "At 300 K its phonons are strongly damped. Heat then also shifts their frequencies, which is left out, and can change the value by a third or more.", "A separate calculation of its harmonic spectrum, by frozen waves, found no imaginary mode at its own wavevectors."]}, "run_times": {"this_property": ["Drawing of randomly displaced supercells: 2 s on 4 vCPUs (AMD EPYC).", "r²SCAN+rVV10 single point, 70 runs: from 7 s (60 atoms, 2 k-points) to 30 s (100 atoms, 6 k-points) on 16 vCPUs, summing to 14 min.", "r²SCAN+rVV10 single point, 4 runs (60 atoms, 1 k-point): 13 to 16 s each on 4 vCPUs (AMD EPYC), summing to 59 s.", "r²SCAN DFPT permittivity and Born charges with their ground state (20 atoms, 25 k-points, further k-points of its own for the field's response): 18 s on 16 vCPUs (AMD EPYC).", "phono3py and FourPhonon, phonon Boltzmann transport with three-phonon scattering and randomly sampled four-phonon processes, after a fit of force constants to given forces (20 atoms, 441 three-phonon q-points): 6.9 min on 16 vCPUs (Intel Xeon).", "Together these used 5.8 vCPU-hours."]}}